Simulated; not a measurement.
{"formula": "Ti5Co6In", "space_group": "Cmmm", "property": "electric field gradients and quadrupole couplings", "method": {"name": "r²SCAN", "program": "dft", "known_error": "In our tests on 74 crystals, none a known magnet or with a U, 83 quadrupole couplings lay typically 10% from the measured ones, but small ones can be far off, and in four salts with nearly degenerate d orbitals Fe's Mössbauer splittings were mostly 1.6 to 3 times too large."}, "notes": ["The gradients are for atoms at rest. Vzz is the tensor's principal value of largest size. A coupling is the size of eQVzz/h, for the isotope's tabulated quadrupole moment Q (Stone, IAEA, INDC(NDS)-0833, 2021). A site's number counts its element's sites in the structure's order.", "Spin–orbit coupling is left out, which can move the gradients at and beside In. In our tests it moved some heavy elements' by next to nothing, and Bi's in Bi₂Se₃ by over half.", "The gradients are those of the magnetic state, whose order, uneven filling of the orbitals or slight distortion can give a site a gradient or an asymmetry that the structure's symmetry forbids. Where it makes a site's atoms differ, the largest is given. An NQR line leaves out the hyperfine field of that order, which would split it.", "The remaining notes are on the crystal's structure and ground state.", "r²SCAN puts the magnetic metals Cr, Fe and Co too low in energy beside many of their compounds, so one that has been made can seem unstable, most of all where that element is among its competing phases.", "r²SCAN can give a metal moments that are too large, or that the real one lacks, and can choose the wrong order."], "caution": "Some of these results are doubtful; see the notes after them.", "structure": {"cell": {"a": 4.243, "b": 12.759, "c": 6.019}, "sites": [["Ti", "2a", 0, 0, 0], ["Ti", "4i", 0, 0.3326, 0], ["Ti", "4j", 0, 0.3359, 0.5], ["Co", "4l", 0, 0.5, 0.2311], ["Co", "8n", 0, 0.1738, 0.2445], ["In", "2d", 0, 0, 0.5]], "relaxed_in": "r²SCAN", "starting_structure": "a calculated one from the Alexandria database"}, "values": {"sites": {"Ti1": {"Vzz_1e21_V_per_m2": -3.01, "asymmetry": 0.85, "isotope": "49Ti", "quadrupole_coupling_size_MHz": 17.9, "highest_NQR_line_MHz": 3.55}, "Ti2": {"Vzz_1e21_V_per_m2": -0.79, "asymmetry": 0.83, "isotope": "49Ti", "quadrupole_coupling_size_MHz": 4.74, "highest_NQR_line_MHz": 0.942}, "Ti3": {"Vzz_1e21_V_per_m2": -1.17, "asymmetry": 0.46, "isotope": "49Ti", "quadrupole_coupling_size_MHz": 7.01, "highest_NQR_line_MHz": 1.47}, "Co1": {"Vzz_1e21_V_per_m2": 2.21, "asymmetry": 0.41, "isotope": "59Co", "quadrupole_coupling_size_MHz": 22.4, "highest_NQR_line_MHz": 4.71}, "Co2": {"Vzz_1e21_V_per_m2": 0.69, "asymmetry": 0.63, "isotope": "59Co", "quadrupole_coupling_size_MHz": 7.0, "highest_NQR_line_MHz": 1.44}, "In": {"Vzz_1e21_V_per_m2": -2.32, "asymmetry": 0.28, "Vzz_axis": "along a", "isotope": "115In", "quadrupole_coupling_size_MHz": 43.3, "highest_NQR_line_MHz": 7.17}}}, "ground_state": {"method": "r²SCAN", "program": "dft", "energy_above_hull_meV_per_atom": 3, "magnetic_order": "ferromagnetic"}, "notes_on_the_results": {"notes": ["By Löwdin's projections, In's p orbital along the axis of Vzz holds 1.03 electrons, and the two across it 1.00 each on average. These counts move charge from anions to cations, so they compare only between sites with like neighbours, and to about 0.03 electron. In our tests an imbalance of under 0.2 electron followed the gradient poorly.", "At Ti1, Ti2, Ti3, Co1 and Co2, a coarser mesh of k-points may change the gradient by up to a quarter, or by 0.04 × 10²¹ V/m² where it is small.", "Where the asymmetry is near 1, Vzz's sign and axis say little."]}, "run_times": {"this_property": ["r²SCAN single point with electric field gradients, 2 runs (12 atoms, spin-polarised): 37 s (540 k-points) and 63 s (1,152 k-points) on 16 vCPUs (AMD EPYC).", "r²SCAN single point (12 atoms, 540 k-points, spin-polarised): 41 s on 16 vCPUs (AMD EPYC).", "Together these used 38 vCPU-minutes."]}}